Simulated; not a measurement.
{"material": "amorphous SiO₂/largely crystalline HfO₂ with an oxide layer of 50% Al and 50% Y", "family": "dipole layers between amorphous silica and largely crystalline hafnia", "design": {"dopant": "Y", "codopant": "Al", "share": 50}, "added_cations_1e14_per_cm2": {"Al": 3.63, "Y": 3.63}, "method": "Learned potentials made this structure. NEP89 quenched the two films, and PET-MAD relaxed them, and then, with every mass set to 25 u, melted the middle of the stack at 5000 K, held it at 3200 K for 4.5 ps, cooled it to 1400 K in 9 ps and then to 100 K, and relaxed it. r²SCAN at 500 eV (PAW, Γ point, dipole correction) then relaxed it for up to 12 steps, towards 0.12 eV/Å. Atoms tagged 0 stayed where the potentials put them, and those tagged 2 moved as one body. The undoped stacks' and crystalline oxides' values were calculated beforehand in the DFT code, with the same PAW files. A threshold shift is the vacuum step of a blank, which is the same stack with a layer of HfO₂, less this stack's.", "check_against_measurements": "This method missed its check: for six elements, differences between mean shifts were 0.32 V off, where 0.25 was allowed and predicting no change gives 0.44. That supports a large change's direction, and not its size. The other quantities are unchecked. Measured with Al alone, in other stacks: +40 mV for each 10¹⁴/cm² (Suarez-Segovia et al., IEEE Electron Device Letters), and +0.12 V for 0.56 nm of its oxide (Zheng et al., IEEE Transactions on Electron Devices, 2022). Measured with Y alone, in other stacks: −0.14 V for 0.1 nm of its oxide, and −0.22 V for 0.7 nm (Zheng et al., IEEE Transactions on Electron Devices, 2022).", "limits": "There is no silicon channel, gate metal or fixed charge, and the layer was put at the interface by hand. The potentials have no explicit long-range electrostatics. PET-MAD's energies favour large dipoles more than r²SCAN's do, so it probably exaggerates differences between layers. The slab's free faces can set its gap. The melt's height is fixed by an assumed volume for each oxide, which the added thickness mostly repeats.", "note": "This is one small glass. Its step scatters from glass to glass by 0.6 to 1.2 V, depending on the layer, so only the mean of many is a prediction. A state's shares are as the DFT code divides it among the atoms, and another division would give other shares.", "zero_of_the_shifts": "The blank only adds HfO₂ to HfO₂, which should shift nothing, yet its vacuum step lies 0.26 ± 0.05 V from that of the stack with no layer, for an unknown cause. So the zero of these shifts is unsure by about that much, and those from the blank were mostly more negative than the measured ones. This layer's mean shift is negative from the blank and positive from the stack with no layer, so the calculation doesn't show which way it moves a threshold.", "threshold_shift_of_all_cells_V": {"mean": -0.181, "standard_error": 0.07, "cells": 128, "mean_from_the_stack_with_no_layer": 0.084}, "r2SCAN": {"vacuum_step_hafnia_less_silica_eV": -0.18, "slab_gap_eV": 4.031, "highest_filled_state_shares": {"O": 0.95, "Si": 0.0, "Hf": 0.04, "Al": 0.0, "Y": 0.01}, "lowest_empty_state_shares": {"O": 0.7, "Si": 0.28, "Hf": 0.0, "Al": 0.01, "Y": 0.01}, "threshold_shift_V": -0.922, "largest_force_left_eV_per_angstrom": 0.074, "dopants": {"Al": {"effective_coordination_number": 4.39, "oxygen_bond_angstrom": 1.806, "share_of_its_oxygens_on_Si": 0.31, "share_of_its_oxygens_on_Hf": 0.62}, "Y": {"effective_coordination_number": 5.46, "oxygen_bond_angstrom": 2.271, "share_of_its_oxygens_on_Si": 0.5, "share_of_its_oxygens_on_Hf": 0.55}}, "Si_O_Si_bridges": 40, "oxygens_on_one_Si": 15, "O_O_bonds": 0}, "structure_from_the_learned_potentials": {"cell_angstrom": [10.5, 10.5, 29.0], "elements": "O Si O Si O O Si Si O Si O Si O O O O Si O O O O Si Si O O O Si O O O O O Si O O O O Si O O O O Si O O Si Si Si O O O Si O O Si O O O O O O Si Si O O O O O Si Si Si Si O O O O O Hf O Hf O Hf O O O O Hf O O O Hf O O O Hf Hf O O O O O Hf O O O Hf O O O O O Hf Hf Hf Hf Hf Hf O O Hf O O O O Hf Hf O Hf O O Hf O Hf O O O O Hf Hf Hf O O O O O O O Al Y Al O O O O O Y Al O O Y Al O O Y", "tags": "11000111100000111010100001100110101010001001010000001100100111111111110012121112111122121221121111122122122212211212212221221212222211112212121111111111111111111111", "positions_angstrom": [[5.802, 10.284, 15.82], [7.774, 2.352, 13.181], [5.775, 4.204, 5.662], [0.482, 7.724, 6.306], [7.397, 4.171, 7.672], [2.711, 3.816, 10.122], [5.813, 0.812, 10.109], [5.42, 6.045, 15.269], [3.15, 0.051, 13.531], [7.151, 4.893, 6.226], [1.87, 5.605, 8.541], [2.647, 4.184, 8.551], [4.549, 8.046, 6.564], [10.038, 4.964, 7.537], [6.574, 2.198, 9.67], [7.211, 9.174, 13.889], [5.778, 6.995, 10.027], [0.224, 9.252, 5.761], [7.558, 7.607, 9.943], [6.677, 8.81, 7.676], [5.13, 0.808, 11.583], [1.114, 0.074, 6.214], [10.056, 5.0, 5.906], [2.691, 8.866, 8.467], [0.391, 0.531, 7.582], [1.987, 5.024, 15.468], [2.096, 3.372, 11.577], [0.072, 7.45, 7.881], [1.223, 1.496, 5.433], [9.961, 6.07, 9.953], [0.422, 0.304, 11.755], [8.544, 4.627, 5.402], [3.71, 9.419, 9.661], [0.797, 4.043, 5.426], [2.935, 2.059, 11.949], [3.434, 2.932, 5.717], [8.682, 1.8, 11.975], [5.918, 7.465, 7.195], [4.088, 4.281, 7.816], [10.306, 6.548, 5.424], [1.986, 6.961, 13.75], [8.363, 1.619, 7.767], [0.286, 5.98, 8.562], [8.781, 2.776, 14.4], [2.669, 10.062, 6.267], [7.017, 10.49, 14.772], [9.507, 0.617, 8.39], [7.537, 9.067, 9.022], [5.611, 6.534, 8.487], [2.092, 7.518, 6.254], [8.942, 9.605, 8.494], [4.738, 3.371, 6.62], [0.527, 2.986, 11.458], [9.832, 1.404, 9.73], [7.131, 2.637, 8.157], [1.788, 3.089, 7.679], [9.72, 8.106, 11.727], [5.706, 2.26, 7.39], [6.842, 6.506, 6.258], [0.619, 0.717, 14.397], [4.598, 0.198, 9.149], [10.147, 1.591, 11.3], [2.617, 5.489, 13.999], [4.776, 8.253, 10.159], [5.722, 5.951, 11.191], [6.714, 6.006, 14.171], [6.948, 10.142, 10.044], [2.969, 9.912, 11.036], [3.576, 0.606, 12.074], [9.009, 6.953, 10.914], [1.808, 2.898, 6.042], [3.081, 8.616, 6.901], [2.119, 9.599, 15.952], [2.058, 8.978, 23.594], [7.335, 3.089, 17.896], [5.558, 8.976, 23.59], [5.783, 4.737, 16.22], [0.292, 6.987, 19.58], [5.404, 7.691, 19.012], [3.808, 2.579, 23.157], [0.912, 3.238, 18.621], [4.063, 1.13, 19.426], [6.9, 3.645, 12.779], [10.496, 5.91, 17.846], [3.811, 4.048, 21.766], [7.31, 4.047, 21.775], [5.416, 3.977, 18.238], [2.066, 6.536, 23.539], [2.614, 7.566, 17.478], [0.307, 4.051, 21.778], [7.307, 2.574, 23.161], [8.875, 7.929, 19.771], [5.593, 2.529, 19.673], [9.057, 6.534, 23.546], [3.441, 6.753, 19.155], [0.264, 1.459, 19.433], [1.931, 5.644, 19.958], [7.338, 10.389, 18.15], [3.65, 5.112, 17.936], [2.061, 3.727, 23.586], [7.312, 1.322, 21.575], [5.76, 9.032, 17.339], [3.816, 6.577, 21.58], [0.3, 1.325, 21.58], [1.889, 8.249, 19.668], [5.56, 5.166, 22.063], [0.305, 9.297, 21.781], [7.311, 6.575, 21.584], [7.679, 8.06, 17.59], [3.806, 9.297, 21.774], [9.056, 3.726, 23.594], [9.344, 4.118, 18.465], [2.244, 3.685, 17.124], [3.809, 7.828, 23.167], [1.968, 9.506, 17.939], [0.308, 7.83, 23.174], [9.058, 5.167, 22.07], [2.07, 0.465, 19.732], [5.559, 1.283, 23.526], [7.308, 7.827, 23.171], [3.807, 1.322, 21.575], [9.206, 0.066, 19.846], [7.31, 9.294, 21.776], [5.559, 6.533, 23.54], [9.946, 1.466, 15.754], [0.306, 2.579, 23.164], [3.809, 2.619, 17.993], [5.559, 10.41, 22.057], [0.31, 6.578, 21.589], [9.056, 8.978, 23.598], [2.056, 10.414, 22.063], [5.555, 3.725, 23.587], [7.197, 6.742, 19.438], [5.369, 7.423, 16.085], [10.258, 8.417, 17.719], [9.109, 5.409, 20.032], [2.056, 1.287, 23.531], [9.056, 10.414, 22.064], [7.31, 1.463, 19.414], [2.061, 5.167, 22.064], [2.227, 2.129, 15.923], [9.054, 1.284, 23.537], [6.739, 1.278, 13.806], [5.743, 5.245, 19.8], [3.958, 10.059, 18.058], [4.226, 5.631, 14.242], [9.763, 3.377, 16.611], [2.262, 0.605, 15.026], [7.958, 4.382, 15.672], [9.048, 6.931, 17.181], [9.172, 6.326, 15.546], [10.366, 8.494, 14.503], [2.343, 4.491, 12.729], [0.274, 0.606, 17.6], [5.647, 0.088, 20.013], [1.026, 9.211, 12.919], [6.713, 5.31, 12.496], [8.391, 0.331, 15.614], [8.25, 6.058, 12.01], [8.571, 7.636, 13.824], [8.772, 9.309, 18.556], [7.917, 5.593, 17.811], [9.072, 2.578, 19.715], [1.122, 7.274, 15.792]]}, "structure_after_r2SCAN": {"cell_angstrom": [10.5, 10.5, 29.0], "elements": "O Si O Si O O Si Si O Si O Si O O O O Si O O O O Si Si O O O Si O O O O O Si O O O O Si O O O O Si O O Si Si Si O O O Si O O Si O O O O O O Si Si O O O O O Si Si Si Si O O O O O Hf O Hf O Hf O O O O Hf O O O Hf O O O Hf Hf O O O O O Hf O O O Hf O O O O O Hf Hf Hf Hf Hf Hf O O Hf O O O O Hf Hf O Hf O O Hf O Hf O O O O Hf Hf Hf O O O O O O O Al Y Al O O O O O Y Al O O Y Al O O Y", "tags": "11000111100000111010100001100110101010001001010000001100100111111111110012121112111122121221121111122122122212211212212221221212222211112212121111111111111111111111", "positions_angstrom": [[5.871, 10.222, 15.722], [7.811, 2.306, 13.1], [5.775, 4.204, 5.662], [0.482, 7.724, 6.306], [7.397, 4.171, 7.672], [2.708, 3.782, 10.101], [5.827, 0.818, 10.089], [5.478, 5.979, 15.176], [3.247, 0.027, 13.505], [7.151, 4.893, 6.226], [1.87, 5.605, 8.541], [2.647, 4.184, 8.551], [4.549, 8.046, 6.564], [10.038, 4.964, 7.537], [6.579, 2.212, 9.663], [7.23, 9.155, 13.733], [5.784, 7.0, 10.02], [0.224, 9.252, 5.761], [7.554, 7.608, 9.924], [6.677, 8.81, 7.676], [5.158, 0.824, 11.555], [1.114, 0.074, 6.214], [10.056, 5.0, 5.906], [2.691, 8.866, 8.467], [0.391, 0.531, 7.582], [2.048, 4.989, 15.36], [2.102, 3.333, 11.555], [0.072, 7.45, 7.881], [1.223, 1.496, 5.433], [9.955, 6.036, 9.936], [0.459, 0.247, 11.652], [8.544, 4.627, 5.402], [3.729, 9.431, 9.642], [0.797, 4.043, 5.426], [2.945, 2.027, 11.917], [3.434, 2.932, 5.717], [8.684, 1.713, 11.892], [5.918, 7.465, 7.195], [4.088, 4.281, 7.816], [10.306, 6.548, 5.424], [2.048, 6.939, 13.644], [8.363, 1.619, 7.767], [0.286, 5.98, 8.562], [8.867, 2.711, 14.274], [2.669, 10.062, 6.267], [7.066, 10.446, 14.66], [9.507, 0.617, 8.39], [7.537, 9.067, 9.022], [5.611, 6.534, 8.487], [2.092, 7.518, 6.254], [8.942, 9.605, 8.494], [4.738, 3.371, 6.62], [0.534, 2.949, 11.465], [9.866, 1.442, 9.686], [7.131, 2.637, 8.157], [1.788, 3.089, 7.679], [9.738, 8.093, 11.67], [5.706, 2.26, 7.39], [6.842, 6.506, 6.258], [0.703, 0.633, 14.273], [4.62, 0.203, 9.117], [10.175, 1.548, 11.265], [2.676, 5.473, 13.909], [4.8, 8.269, 10.134], [5.72, 5.943, 11.169], [6.773, 5.976, 14.097], [6.959, 10.152, 10.03], [3.005, 9.912, 11.015], [3.616, 0.593, 12.054], [9.018, 6.939, 10.886], [1.808, 2.898, 6.042], [3.081, 8.616, 6.901], [2.168, 9.506, 15.824], [2.147, 8.84, 23.418], [7.428, 2.984, 17.737], [5.647, 8.838, 23.414], [5.856, 4.649, 16.079], [0.392, 6.867, 19.422], [5.488, 7.592, 18.882], [3.898, 2.441, 22.98], [0.971, 3.126, 18.504], [4.139, 1.025, 19.264], [6.968, 3.621, 12.705], [10.574, 5.793, 17.695], [3.9, 3.91, 21.59], [7.399, 3.909, 21.599], [5.485, 3.86, 18.071], [2.156, 6.397, 23.363], [2.674, 7.46, 17.34], [0.397, 3.913, 21.602], [7.397, 2.436, 22.985], [8.965, 7.8, 19.591], [5.673, 2.406, 19.493], [9.147, 6.396, 23.37], [3.533, 6.645, 19.015], [0.338, 1.337, 19.282], [2.018, 5.517, 19.77], [7.442, 10.282, 17.994], [3.746, 5.023, 17.778], [2.151, 3.589, 23.41], [7.401, 1.184, 21.399], [5.84, 8.959, 17.233], [3.906, 6.438, 21.404], [0.39, 1.187, 21.404], [1.986, 8.137, 19.536], [5.65, 5.028, 21.887], [0.395, 9.159, 21.605], [7.4, 6.437, 21.408], [7.762, 7.955, 17.425], [3.896, 9.158, 21.598], [9.145, 3.588, 23.418], [9.405, 3.988, 18.324], [2.286, 3.633, 17.025], [3.899, 7.69, 22.991], [2.049, 9.398, 17.808], [0.397, 7.692, 22.998], [9.147, 5.028, 21.894], [2.144, 0.343, 19.556], [5.648, 1.144, 23.35], [7.397, 7.689, 22.994], [3.896, 1.184, 21.399], [9.3, -0.072, 19.682], [7.399, 9.156, 21.6], [5.649, 6.394, 23.364], [10.03, 1.402, 15.62], [0.396, 2.44, 22.988], [3.854, 2.532, 17.844], [5.648, 10.272, 21.881], [0.399, 6.439, 21.413], [9.145, 8.84, 23.422], [2.146, 10.276, 21.887], [5.645, 3.586, 23.411], [7.278, 6.627, 19.285], [5.419, 7.349, 15.991], [10.348, 8.302, 17.557], [9.195, 5.289, 19.864], [2.146, 1.148, 23.355], [9.146, 10.276, 21.888], [7.391, 1.353, 19.25], [2.15, 5.029, 21.888], [2.209, 2.076, 15.831], [9.143, 1.146, 23.361], [6.762, 1.264, 13.741], [5.837, 5.119, 19.625], [4.027, 9.969, 17.895], [4.29, 5.59, 14.129], [9.869, 3.314, 16.46], [2.326, 0.545, 14.966], [8.05, 4.325, 15.537], [9.126, 6.817, 17.056], [9.264, 6.248, 15.408], [10.393, 8.448, 14.421], [2.373, 4.474, 12.659], [0.322, 0.507, 17.439], [5.724, -0.033, 19.823], [1.075, 9.191, 12.889], [6.731, 5.28, 12.445], [8.47, 0.266, 15.459], [8.253, 6.037, 11.952], [8.6, 7.616, 13.76], [8.865, 9.194, 18.386], [7.999, 5.486, 17.653], [9.147, 2.446, 19.568], [1.149, 7.197, 15.691]]}, "run_times": ["melt and quench of 2 cells with the learned potential PET-MAD, 64 runs (164 atoms): 1,967 to 5,320 s each on 4 vCPUs (AMD EPYC, Intel Xeon).", "r²SCAN relaxation, 128 runs (164 atoms): 101 to 835 s each on 16 vCPUs (AMD EPYC, Intel Xeon).", "HSE06 single point, 4 runs (164 atoms): 487 to 615 s each on 16 vCPUs (AMD EPYC)."]}